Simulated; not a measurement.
{"formula": "TlAsSe2", "space_group": "P2_1/c", "property": "the band gap in LAK, TASK, mTASK or HLE17, semilocal stand-ins for a hybrid", "method": {"name": "a meta-GGA made for gaps, starting from the crystal as relaxed in r²SCAN+rVV10", "program": "VASP 6.6.1", "settings": {"functional": "mTASK"}, "run_in": "mTASK", "in_general": "Each meta-GGA is self-consistent on the ground state's structure and magnetic order, without spin–orbit coupling. Against measured gaps, our mean signed errors for s–p semiconductors and for insulators over 4.5 eV were: TASK +0.1 and −0.5 eV, mTASK +0.4 and +0.5, LAK −0.2 and −2.4, HLE17 −0.3 and −1.7, and r²SCAN −0.6 and −2.5. All were low for oxides with empty d shells, and TASK averaged −0.7 in oxides and fluorides. VASP gives the levels, and our own scripts find the band edges. Any check in GPAW calls Libxc through a wrapper of our own for LAK and HLE17, and makes some of its PAW files afresh.", "caveats": ["With Tl, Pb or Bi, mTASK's gaps lay 1.0 eV over the measured ones on average in our six tests, partly for want of spin–orbit coupling."]}, "notes": ["With Tl, Pb or Bi, mTASK's gaps lay 1.0 eV over the measured ones on average in our six tests, partly for want of spin–orbit coupling."], "values": {"band_gap_in_mTASK_in_eV": 1.79, "excess_of_the_least_direct_gap_over_the_band_gap_in_mTASK_in_eV": 0}, "structure": {"cell": {"a": 6.258, "b": 23.682, "c": 12.416, "beta": 107.32}, "sites": [["Tl", "4e", 0.0546, 0.1796, 0.2783], ["Tl", "4e", 0.1395, 0.5655, 0.6044], ["Tl", "4e", 0.1523, 0.0771, 0.6179], ["Tl", "4e", 0.3253, 0.172, 0.9959], ["As", "4e", 0.2198, 0.708, 0.0045], ["As", "4e", 0.3701, 0.6871, 0.7456], ["As", "4e", 0.4038, 0.5538, 0.3561], ["As", "4e", 0.4217, 0.0559, 0.3955], ["Se", "4e", -0.0013, 0.6866, 0.7598], ["Se", "4e", 0.1511, 0.6946, 0.478], ["Se", "4e", 0.2209, 0.0631, 0.1636], ["Se", "4e", 0.2255, 0.5638, 0.1488], ["Se", "4e", 0.3423, 0.044, 0.8705], ["Se", "4e", 0.3464, 0.5432, 0.8877], ["Se", "4e", 0.4344, 0.1929, 0.5485], ["Se", "4e", 0.4402, 0.7145, 0.2153]], "relaxed_in": "r²SCAN+rVV10", "starting_structure": "a measured one from the Crystallography Open Database"}, "notes_on_the_results": {"notes": ["Band gap in mTASK, by VASP, on the structure that r²SCAN+rVV10 gave: 1.79 eV, direct, at a point near k = (0.5, 0.23, 0). Here k is in the reciprocal axes of the conventional cell.", "Band gap in r²SCAN+rVV10 itself, by our DFT code in the ground state: 1.16 eV, direct, at a point near k = (0.5, 0.23, 0)."]}, "run_times": {"this_calculation": ["VASP, mTASK ground state and band-edge search (64 atoms, 8 k-points): 97 min on 60 vCPUs (Intel Xeon)."]}}